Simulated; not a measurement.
{"formula": "BaLuAgSe2S", "space_group": "Cmcm", "property": "orbital make-up of the electronic states", "method": {"name": "r²SCAN+rVV10, with Löwdin's projections of the states", "program": "our DFT code", "known_error": "In our tests on 61 crystals, our DFT code and VASP agreed within 0.05 eV on a centre and 1 point on a share nine times in ten, but another choice of orbitals often changes a share by 10 to 60% of itself, and typically moves a centre by 0.1 eV, or by 0.3 for an early metal's d and 0.7 for a metal's p."}, "notes": ["Our DFT code projects the states on free atoms' orbitals, made orthogonal by Löwdin's method, and our own script averages over energy, so counts and shares are approximate.", "A shell's centre is the mean energy of the middle 80% of its filled states, over all its element's atoms, and its marks are the means around their 10% and 90% points. Its count includes its share of the bonds, so a formally empty shell has one too.", "Energies are from the valence-band top, and states are counted down to −12 eV, or −17 for Ba 5p, Lu 5d, Se 4p and S 3p. A shell may have gaps between its marks, so its centre is a mean and needn't be a level. Weight in a distant band can pull a mark far out, and the centre too.", "The shares of the highest filled and the lowest empty state are means over any states that are degenerate with them. Those within 0.3 eV can differ, since a flatter band nearby can outweigh that state.", "The rest of the states lies in shells that aren't named, such as most elements' outer s, or in no orbital, as between the atoms. Most metals' empty p shells aren't projected on, so their neighbours' counts and shares take in part of that weight.", "The empty d shell of Ba is projected on for the shares, and not for the counts.", "The d shells of Ba and Lu are wide enough to take in part of the neighbours' states, so their weight in the filled states can be too high.", "r²SCAN puts Lu's filled 4f levels too high, so their centre is too shallow.", "These states are calculated without spin–orbit coupling, which would split Ba 5p, Lu 4f and Se 4p.", "The remaining notes are on the crystal's structure and ground state.", "r²SCAN+rVV10 puts Cu's and Ag's filled d levels too high, so such a compound's gap is typically 0.6 to 1.1 eV too narrow, and can close."], "structure": {"cell": {"a": 4.171, "b": 13.891, "c": 10.327}, "sites": [["Ag", "4c", 0, 0.4704, 0.25], ["Ba", "4c", 0, 0.7422, 0.25], ["Lu", "4a", 0, 0, 0], ["Se", "8f", 0, 0.363, 0.0449], ["S", "4c", 0, 0.0722, 0.25]], "relaxed_in": "r²SCAN+rVV10", "starting_structure": "a calculated one from the Open Quantum Materials Database"}, "values": {"filled_shells": {"Ag 4d": {"electrons_per_atom": 9.8, "centre_eV": -4.01, "lower_mark_eV": -5.0, "upper_mark_eV": -1.6}, "Ba 5p": {"electrons_per_atom": 6.0, "centre_eV": -12.78, "lower_mark_eV": -13.6, "upper_mark_eV": -11.9}, "Lu 5d": {"electrons_per_atom": 1.9, "centre_eV": null, "lower_mark_eV": null, "upper_mark_eV": -1.3}, "Lu 4f": {"electrons_per_atom": 14.0, "centre_eV": -4.73, "lower_mark_eV": -4.8, "upper_mark_eV": -4.6}, "Se 4p": {"electrons_per_atom": 5.0, "centre_eV": -2.2, "lower_mark_eV": -4.3, "upper_mark_eV": -0.8}, "S 3p": {"electrons_per_atom": 5.0, "centre_eV": -2.96, "lower_mark_eV": -5.0, "upper_mark_eV": -0.9}}, "shares_within_0.3_eV_of_the_valence_band_top_percent": {"Se 4p": 51, "S 3p": 29, "Ag 4d": 15, "Lu 5d": 2, "Ba 5d": 1, "the rest": 2}, "shares_within_0.3_eV_of_the_conduction_band_bottom_percent": {"Lu 5d": 44, "Ba 5d": 37, "Se 4p": 4, "Ag 4d": 3, "S 3p": 2, "the rest": 9}, "shares_of_the_highest_filled_state_percent": {"Se 4p": 48, "S 3p": 34, "Ag 4d": 15, "the rest": 1}, "shares_of_the_lowest_empty_state_percent": {"Lu 5d": 44, "Ba 5d": 38, "Ag 4d": 4, "Se 4p": 2, "S 3p": 2, "the rest": 10}}, "ground_state": {"method": "r²SCAN+rVV10", "program": "our DFT code", "energy_above_hull_meV_per_atom": 3, "magnetic_order": "none"}, "notes_on_the_results": {"notes": ["Part of Lu 5d lies far down, among the s bands, which pull its lower mark down to −12.5 eV, and can pull its centre too, which comes out at −3.81 eV, so neither is given as a value.", "The highest energy at which Ba 5p holds most of the states is −12.56 eV, with no empty range between that and the next filled states."]}, "run_times": {"this_property": ["Our DFT code, r²SCAN+rVV10 single point with density of states, 2 runs (12 atoms, 147 k-points, 1,176-point k-mesh for the density of states): 26 to 72 s each on 16 vCPUs.", "Of these, the runs added for the analysis of the shells (methods run: r²SCAN+rVV10) used 19 vCPU-minutes.", "Of these, the runs added for the analysis of the band edges (methods run: r²SCAN+rVV10) used 6.9 vCPU-minutes.", "A calculation may also rest on runs that weren't added for it."]}}